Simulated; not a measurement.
{"formula": "TbTiSi", "space_group": "P4/nmm", "property": "magnetic moments under pressure", "method": {"name": "r²SCAN, from cells of slightly less and more volume with the shape and atoms relaxed, at 0 K", "program": "our DFT code", "known_error": "In our tests of r²SCAN on three strongly magnetic metals, the net moment's fall with pressure was within 12% of the measured one in two of them, but three times too small in YFe₂, and in 29 crystals whose d ln m/d ln V was 1 or more, another meta-GGA found no magnetic order in half, and typically differed by a factor of two in the rest; none of those tests used our PAW files with 4f in the core."}, "notes": ["The remaining notes are on the crystal's structure and ground state.", "Tb is calculated as trivalent, with its 4f electrons held in the core, so their moment and levels are left out. Its PAW file is pslibrary's, regenerated with an added f projector that was set by agreement with VASP.", "r²SCAN can give a metal moments that are too large, or that the real one lacks, and can choose the wrong order."], "values": {"log_moment_slope_with_log_volume": 0.48, "hydrostatic_bulk_modulus_GPa": 92.8}, "structure": {"origin_choice": 2, "cell": {"a": 4.021, "c": 7.707}, "sites": [["Tb", "2c", 0.25, 0.25, 0.3487], ["Ti", "2a", 0.75, 0.25, 0], ["Si", "2c", 0.25, 0.25, 0.7658]], "relaxed_in": "r²SCAN", "starting_structure": "a measured one from the Crystallography Open Database"}, "ground_state": {"method": "r²SCAN", "program": "our DFT code", "energy_above_hull_meV_per_atom": 0, "magnetic_order_without_4f_moments": "ferrimagnetic"}, "notes_on_the_results": {"notes": ["With 2% less and more volume (steps of 0.02 in ln V), and the shape and atoms relaxed, in the same magnetic order, the pressure changes by +1.93 and −1.78 GPa, which is a bulk modulus of 92.8 GPa. Each 1% of volume changes a by 0.32% and c by 0.35%.", "The integral of the spin density's size, which is 0.48 μB per atom, changes by −1.00% when squeezed and by +0.93% when stretched, so d ln m/d ln V is 0.48. The net moment changes by +0.002 and −0.002 μB per formula unit."]}, "run_times": {"this_property": ["Our DFT code, r²SCAN relaxation in a fixed cell, 5 runs (24 atoms, 196 k-points, spin-polarised): from 75 s (1 step) to 2.6 min (3 steps) on 16 vCPUs (AMD EPYC), summing to 8.9 min."]}}